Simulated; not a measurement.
{"formula": "CaGdAgF6", "space_group": "P-6", "property": "band gap", "method": {"name": "HSE06, without phonons or spin–orbit coupling", "program": "dft", "known_error": "In our tests on ten ionic halides to which it gave 4 to 6 eV, HSE06 was 1.1 to 2.6 eV narrower than the measured band gap."}, "notes": ["Whether the gap is direct is judged in the zone of the magnetic cell, which is twice as large as the crystal's primitive cell and folds its bands.", "HSE06 with spin–orbit coupling isn't set up here for magnets.", "The remaining notes are on the crystal's structure and ground state.", "r²SCAN can choose the wrong magnetic order, or give one to a crystal that really has none."], "caution": "The crystal's structure or ground state is in some doubt; see the notes after the results.", "structure": {"cell": {"a": 6.147, "c": 3.54}, "sites": [["Ag", "1a", 0, 0, 0], ["Ca", "1d", "1/3", "2/3", 0.5], ["Gd", "1e", "2/3", "1/3", 0], ["F", "3j", 0.0778, 0.4106, 0], ["F", "3k", 0.3941, 0.2976, 0.5]], "relaxed_in": "r²SCAN", "starting_structure": "a calculated one, made by putting other elements into a structure from the Materials Project or the Crystallography Open Database and relaxing it with the learned potential PET-OMat"}, "values": {"band_gap_eV": 5.56, "gap_type": "direct", "least_direct_gap_eV": 5.56, "band_gap_with_spin_orbit_eV": null}, "ground_state": {"method": "r²SCAN", "program": "dft", "energy_above_hull_meV_per_atom": 0, "band_gap_eV": 4.04, "magnetic_order": "antiferromagnetic", "kind_of_order_is_decided_in_this_method": false}, "notes_on_the_results": {"notes": ["The remaining notes are on the crystal's structure and ground state.", "The crystal's relaxation moved far from the starting structure.", "The crystal's relaxation began in space group P3 with 9 atoms in the primitive cell, and ended within 0.03 Å of the higher symmetry of space group P-6.", "The magnetic order is undecided, since the lowest states are too close to rank with confidence."]}, "run_times": {"this_property": ["HSE06 single point with band energies (18 atoms, 3×3×3 k-mesh, bands at 3 k-points, spin-polarised): 30 s on 16 vCPUs (AMD EPYC 9R45)."]}}